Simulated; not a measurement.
{"formula": "Cs4Os2OCl10", "space_group": "Pbca", "property": "orbital make-up of the electronic states", "method": {"name": "r²SCAN+rVV10, with Löwdin's projections of the states", "program": "our DFT code", "known_error": "In our tests on 61 crystals, our DFT code and VASP agreed within 0.05 eV on a centre and 1 point on a share nine times in ten, but another choice of orbitals often changes a share by 10 to 60% of itself, and typically moves a centre by 0.1 eV, or by 0.3 for an early metal's d and 0.7 for a metal's p."}, "notes": ["Our DFT code projects the states on free atoms' orbitals, made orthogonal by Löwdin's method, and our own script averages over energy, so counts and shares are approximate.", "A shell's centre is the mean energy of the middle 80% of its filled states, over all its element's atoms, and its marks are the means around their 10% and 90% points. Its count includes its share of the bonds, so a formally empty shell has one too.", "What a shell has below the lowest energy that is counted, as in the 2s bands of N, O and F, is left out, so its count can be short.", "Energies are from the valence-band top, and states are counted down to −12 eV, or −17 for Cs 5p. A shell may have gaps between its marks, so its centre is a mean and needn't be a level. Weight in a distant band can pull a mark far out, and the centre too.", "The shares of the highest filled and the lowest empty state are means over any states that are degenerate with them. Those within 0.3 eV can differ, since a flatter band nearby can outweigh that state.", "The rest of the states lies in shells that aren't named, such as most elements' outer s, or in no orbital, as between the atoms. Most metals' empty p shells aren't projected on, so their neighbours' counts and shares take in part of that weight.", "The empty d shell of Cs isn't projected on, so the other atoms' shares take in part of that weight.", "These states are calculated without spin–orbit coupling, which would split Cs 5p and Os 5d.", "The remaining notes are on the crystal's structure and ground state.", "With spin–orbit coupling a gap in r²SCAN+rVV10 is usually too narrow, so it needn't be nearer the real one than the gap without."], "caution": "The crystal's structure or ground state is in some doubt; see the notes after the results.", "structure": {"cell": {"a": 11.476, "b": 13.831, "c": 12.511}, "sites": [["Cs", "8c", 0.0203, 0.1455, 0.2755], ["Cs", "8c", 0.2129, 0.637, 0.8972], ["Os", "8c", 0.0913, 0.5926, 0.5565], ["O", "4a", 0, 0, 0], ["Cl", "8c", 0.0177, 0.0967, 0.7812], ["Cl", "8c", 0.028, 0.2193, 0.0121], ["Cl", "8c", 0.2088, 0.7156, 0.6308], ["Cl", "8c", 0.2101, 0.6041, 0.4012], ["Cl", "8c", 0.2252, 0.0179, 0.1342]], "relaxed_in": "r²SCAN+rVV10", "starting_structure": "a calculated one from the Materials Project"}, "values": {"filled_shells": {"Cs 5p": {"electrons_per_atom": 6.0, "centre_eV": -7.41, "lower_mark_eV": -7.6, "upper_mark_eV": -6.8}, "Os 5d": {"electrons_per_atom": 6.0, "centre_eV": -2.81, "lower_mark_eV": -6.6, "upper_mark_eV": -0.1}, "O 2p": {"electrons_per_atom": 4.5, "centre_eV": -6.74, "lower_mark_eV": -8.9, "upper_mark_eV": -3.2}, "Cl 3p": {"electrons_per_atom": 5.5, "centre_eV": -2.86, "lower_mark_eV": -4.8, "upper_mark_eV": -1.5}}, "shares_within_0.3_eV_of_the_valence_band_top_percent": {"Os 5d": 64, "Cl 3p": 33, "the rest": 3}, "shares_within_0.3_eV_of_the_conduction_band_bottom_percent": {"Os 5d": 63, "O 2p": 22, "Cl 3p": 13, "the rest": 3}, "shares_of_the_highest_filled_state_percent": {"Os 5d": 61, "Cl 3p": 37, "the rest": 2}, "shares_of_the_lowest_empty_state_percent": {"Os 5d": 63, "O 2p": 22, "Cl 3p": 12, "the rest": 3}}, "ground_state": {"method": "r²SCAN+rVV10", "program": "our DFT code", "energy_above_hull_meV_per_atom": 12, "magnetic_order": "none"}, "notes_on_the_results": {"notes": ["The highest energy at which Cs 5p holds most of the states is −7.16 eV, and the next band begins 0.60 eV above that.", "The remaining notes are on the crystal's structure and ground state.", "The ground state's band edges weren't searched for again with spin–orbit coupling, so its gap with that may be too wide.", "At its size, the gap in r²SCAN+rVV10 is typically 20 to 40% too narrow, by our tests, and can be under half the real one."]}, "run_times": {"this_property": ["Our DFT code, r²SCAN+rVV10 single point with density of states (68 atoms, 3×3×3 k-mesh, 100-point k-mesh for the density of states): 11 min on 16 vCPUs (Intel Xeon)."]}}